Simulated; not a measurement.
{"formula": "Na2Se", "space_group": "Fm-3m", "property": "point defect", "of": {"defect": "Ca on Na's site"}, "method": {"name": "DD-RSH-CAM supercell at one k-point, with the atoms held where r²SCAN+rVV10 left them after a search in PBEsol, and corrected for its size", "program": "VASP 6.6.1, with our DFT code for the band gap and the permittivities, and pydefect 0.10.1 for the correction", "known_error": "Seventeen donors' levels were 0.19 eV from measured ones on average, but the six deeper than 0.1 eV were 0.4 off and the worst 1.7."}, "notes": ["Charges from +1 to −1 were calculated, in a supercell of 48 atoms whose images lie 11.7 Å apart. There, at one mean-value k-point, away from Γ, VASP relaxed ten defect structures with PBEsol, and then, with r²SCAN+rVV10, the best at each charge that the defect held. A relaxation stops, often at its first step in the second functional, once it is predicted to gain under 4 meV more in the first or 8 meV in the second, and that gain is counted. One that runs out of steps may have up to 50 meV left. The size correction (after Kumagai and Oba) uses a static permittivity of 6.3.", "Only the nearest neighbours are listed, so longer bonds may be left out.", "A shallow level's depth isn't the hybrid's own, since the model takes its mass and permittivity from the study in r²SCAN.", "The remaining notes are on the crystal's structure and ground state.", "The gap in r²SCAN+rVV10 is typically 20 to 30% too narrow, by our tests."], "caution": "Some of these results are doubtful; see the notes after them.", "structure": {"cell": {"a": 6.751}, "sites": [["Na", "8c", 0.25, 0.25, 0.25], ["Se", "4a", 0, 0, 0]], "relaxed_in": "r²SCAN+rVV10", "starting_structure": "a measured one from the Crystallography Open Database"}, "values": {"host_band_gap_eV": 4.29, "stable_charges": [1, 0], "transition_levels": [{"charges": "+1/0", "above_valence_band_eV": 4.21, "below_conduction_band_eV": 0.09, "kind": "shallow donor"}]}, "ground_state": {"method": "r²SCAN+rVV10", "program": "our DFT code", "energy_above_hull_meV_per_atom": 0, "magnetic_order": "none"}, "notes_on_the_results": {"notes": ["VASP then ran DD-RSH-CAM on two of the defect's structures and on the perfect cell, with the atoms held. Those are the states that were stable in r²SCAN or might become so, and the hybrid hasn't tested any other charge. The valence-band top is the perfect cell's highest level, moved by r²SCAN's step from its k-point to the true top, and the gap of 4.3 eV is DD-RSH-CAM's by our DFT code. DD-RSH-CAM's share of exact exchange falls from 100% at short range to 28% at long range, which is the inverse of the crystal's electronic permittivity, and is half way between at 0.5 Å.", "As the Fermi level rises through the gap, the defect's charge goes from +1 to 0. (+1/0) is shallow: no deeper state of its electron was found, and a hydrogen-like model with a calculated band mass of 0.26 free-electron masses binds it by roughly 0.089 eV. No negative state was found to be stable in the gap.", "Counting from the valence-band top, the study from r²SCAN+rVV10's energies, in HSE06's gap of 3.0 eV, has (+1/0) shallow, about 0.089 eV from the conduction-band bottom by a hydrogen-like model.", "At a charge of +1, it has 4 Se at 2.87 Å and 6 Na at 3.49 Å, where Na had 4 Se at 2.92 Å and 6 Na at 3.38 Å.", "In DD-RSH-CAM some of the charge is in a band at a charge of 0, so that state is left out.", "At a charge of −1 the extra electrons spread widely from each of the search's usual starting structures that settled in PBEsol, whose conduction band lies too low. So four distorted starting structures were relaxed again at a k-point where that band lies 1.03 eV higher. None gave a settled structure with those electrons localised in the gap. A DX centre isn't ruled out.", "These further numbers aren't settled. A state at a charge of 0 isn't counted, since some of the charge is in a band. If it is counted, then by DD-RSH-CAM's own states, at +1 and 0, (+1/0) lies 0.24 eV below the conduction-band bottom. The energy of so spread an electron depends on the cell. At its one k-point, the perfect crystal's lowest empty level lies 0.63 eV above the conduction-band bottom, and the electron gains up to 0.47 eV by exchange with itself.", "The remaining notes are on the crystal's structure and ground state.", "Learned potentials relaxed some other structures of this formula and put them higher, and DFT didn't calculate them, so one may still be lower."]}, "run_times": {"this_property": ["Our DFT code, r²SCAN DFPT permittivity and Born charges with their ground state (3 atoms, 6×6×6 k-mesh, further k-points of its own for the field's response): 9 s on 4 vCPUs (AMD EPYC).", "Our DFT code, RPA@r²SCAN dielectric matrix at one q-point with its ground state (3 atoms, 2×2×2 k-mesh, 690 empty bands, 150 eV screening cutoff): 8 s on 4 vCPUs (Intel Xeon).", "Our DFT code, DD-RSH-CAM single point (3 atoms, 5×5×5 k-mesh): 13 s on 16 vCPUs (Intel Xeon).", "Our DFT code, DD-RSH-CAM's screened stand-in single point with band energies (3 atoms, 5×5×5 k-mesh, bands at 1 k-point): 9 s on 16 vCPUs (Intel Xeon).", "Our DFT code, r²SCAN single point, 2 runs (3 atoms): 4 s (5×5×5 k-mesh) and 5 s (8×8×8 k-mesh) on 4 vCPUs (AMD EPYC).", "Our DFT code, r²SCAN single point with band energies, 2 runs (3 atoms, 5×5×5 k-mesh): 5 s (bands at 9 k-points) and 6 s (bands at 47 k-points) on 4 vCPUs (AMD EPYC).", "Our DFT code, HSE06 single point with band energies (3 atoms, 5×5×5 k-mesh, bands at 1 k-point): 8 s on 16 vCPUs (AMD EPYC).", "Our DFT code, r²SCAN single point with band energies (3 atoms, 6×6×6 k-mesh, bands at 4 k-points): 6 s on 4 vCPUs (AMD EPYC).", "Our DFT code, r²SCAN DFPT Γ-point phonons, permittivity and Born charges with their ground state (3 atoms, 6×6×6 k-mesh, further k-points of its own for the field's response): 21 s on 4 vCPUs (AMD EPYC).", "pydefect, finite-size charge corrections, 10 runs: 2 to 3 s each on 4 vCPUs (AMD EPYC), summing to 21 s.", "Its runs, timed or not, include those on the perfect crystal, and the semilocal search for the defect's structures."]}}